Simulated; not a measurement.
{"formula": "YbBO3", "space_group": "R-3c", "property": "a calculation that gave no result", "of": {"calculation": "the dielectric response"}, "method": {"name": "the dielectric response, for the crystal as relaxed in r²SCAN", "program": "dft"}, "notes": ["Perturbation theory here doesn't take r²SCAN with spin. So this calculation moves atoms for the vibrations and the Born charges, and takes the electronic permittivity from HSE06, or failing that from PBEsol. It also repeats the whole in PBEsol, for comparison.", "The remaining notes are on the crystal's structure and ground state.", "The measured crystal that matches it was made under high pressure, and may be only metastable at normal pressure.", "A real form can lie above another if it is made at high pressure or temperature. DFT can also misrank two forms, as r²SCAN puts rutile above anatase, and hcp Co above bcc.", "r²SCAN binds trivalent Yb too weakly, by about 0.6 eV for each Yb atom beyond its usual error, and divalent YbCl₂ by 0.4, in our tests against measurement. It also puts Yb's filled 4f levels too high, which narrows the gap of a compound of divalent Yb or closes it.", "Beside the open 4f shell of trivalent Ce, Eu or Yb, the gap in r²SCAN usually opens at the 4f levels, and was 4 to 8 times too narrow in our tests on five oxides.", "r²SCAN can choose the wrong magnetic order, or give one to a crystal that really has none."], "caution": "The crystal's structure or ground state is in some doubt; see the notes after the results.", "structure": {"cell": {"a": 4.923, "c": 16.308}, "sites": [["Yb", "6b", 0, 0, 0], ["B", "6a", 0, 0, 0.25], ["O", "18e", 0.2798, 0, 0.25]], "relaxed_in": "r²SCAN", "starting_structure": "a calculated one from the Materials Project"}, "ground_state": {"method": "r²SCAN", "program": "dft", "energy_above_hull_meV_per_atom": 35, "magnetic_order": "antiferromagnetic", "kind_of_order_is_decided_in_this_method": false}, "notes_on_the_results": {"notes": ["The electrons settled in another magnetic state.", "The remaining notes are on the crystal's structure and ground state.", "The crystal lies 35 meV per atom above another structure of this formula, one built by analogy with a form of ErBO₃, in space group C2/c.", "The magnetic order is undecided, since the lowest states are too close to rank with confidence.", "The gap depends on the order: in r²SCAN and on the same k-points, another state, with a net moment of 1.0 μB per formula unit, has a gap that is 0.16 eV narrower.", "In its magnetic order, a distortion strains the crystal by up to 1.0% and shifts atoms by up to 0.02 Å, which is averaged out in the structure that is given."]}, "run_times": {"this_calculation": ["r²SCAN single point with Berry-phase polarisation, with its SCF unconverged (20 atoms, 240 k-points, spin-polarised): 4.0 min on 16 vCPUs (Intel Xeon).", "r²SCAN single point with Berry-phase polarisation, 9 runs (20 atoms, 240 k-points, spin-polarised): 13 to 32 min each on 16 vCPUs (Intel Xeon), summing to 3.2 h.", "Together these used 52 vCPU-hours."]}}